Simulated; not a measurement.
{"formula": "(UO2)2(C2O4)(OH)2·2H2O", "space_group": "P-1", "property": "infrared spectrum", "method": {"name": "r²SCAN+rVV10, from the harmonic vibrations at Γ and the Born charges, with the response to a field in r²SCAN", "program": "dft", "known_error": "In our tests of r²SCAN on 200 measured infrared and Raman lines of 41 crystals, half of the frequencies were within 1.6% and nine in ten within 7%, soft ones worst, but no intensity was compared with a measurement."}, "notes": ["By symmetry, the optical modes are 33Ag, seen in Raman spectra alone; and 30Au, seen in infrared spectra alone.", "Only a few kinds of bond are examined in naming a mode's motion, so it may also stretch others.", "The lines are at their harmonic, transverse frequencies. Stability away from Γ wasn't calculated. Intensities are areas, averaged over directions and for a mole of the formula as it's written. A relative one has the largest as 100, and is null where symmetry forbids the line. Only the main shares of the kinetic energy are given.", "In our test on UO₂F₂, two programs' U–O stretches differed by 5 to 7%.", "Harmonic stretches of bonds to H lie several per cent above the real ones.", "The values leave out spin–orbit coupling.", "The remaining notes are on the crystal's structure and ground state.", "Where empty 5f levels set the gap, that in r²SCAN+rVV10 can be far narrower than a hybrid functional's, and we haven't tested it against measurement.", "With spin–orbit coupling a gap in r²SCAN+rVV10 is usually too narrow, so it needn't be nearer the real one than the gap without."], "values": {"infrared_active_lines": 30, "strongest_line_cm-1": 3107, "its_intensity_km_per_mol": 5948, "total_intensity_km_per_mol": 23932, "highest_polar_longitudinal_frequency_cm-1": 3561, "lines": [{"frequency_cm-1": 66, "symmetry": "Ag", "relative_intensity": null, "raman_active": true, "kinetic_energy": "U 75%, O 25%"}, {"frequency_cm-1": 72, "symmetry": "Ag", "relative_intensity": null, "raman_active": true, "kinetic_energy": "U 82%, O 17%"}, {"frequency_cm-1": 104, "symmetry": "Au", "relative_intensity": 0, "raman_active": false, "kinetic_energy": "O 87%"}, {"frequency_cm-1": 117, "symmetry": "Ag", "relative_intensity": null, "raman_active": true, "kinetic_energy": "O 73%, U 21%"}, {"frequency_cm-1": 118, "symmetry": "Au", "relative_intensity": 0, "raman_active": false, "kinetic_energy": "O 89%", "motion": "shifts H₂O groups"}, {"frequency_cm-1": 122, "symmetry": "Ag", "relative_intensity": null, "raman_active": true, "kinetic_energy": "U 55%, O 42%"}, {"frequency_cm-1": 131, "symmetry": "Ag", "relative_intensity": null, "raman_active": true, "kinetic_energy": "O 90%"}, {"frequency_cm-1": 141, "symmetry": "Ag", "relative_intensity": null, "raman_active": true, "kinetic_energy": "O 90%"}, {"frequency_cm-1": 142, "symmetry": "Au", "relative_intensity": 0, "raman_active": false, "kinetic_energy": "O 73%, C 19%", "motion": "shifts C₂O₄ groups"}, {"frequency_cm-1": 146, "symmetry": "Au", "relative_intensity": 2, "raman_active": false, "kinetic_energy": "O 85%"}, {"frequency_cm-1": 156, "symmetry": "Ag", "relative_intensity": null, "raman_active": true, "kinetic_energy": "O 91%"}, {"frequency_cm-1": 174, "symmetry": "Ag", "relative_intensity": null, "raman_active": true, "kinetic_energy": "O 96%"}, {"frequency_cm-1": 175, "symmetry": "Au", "relative_intensity": 0, "raman_active": false, "kinetic_energy": "O 74%"}, {"frequency_cm-1": 202, "symmetry": "Au", "relative_intensity": 0, "raman_active": false, "kinetic_energy": "O 97%", "motion": "bends C₂O₄ groups"}, {"frequency_cm-1": 214, "symmetry": "Au", "relative_intensity": 0, "raman_active": false, "kinetic_energy": "O 88%"}, {"frequency_cm-1": 225, "symmetry": "Au", "relative_intensity": 1, "raman_active": false, "kinetic_energy": "O 91%"}, {"frequency_cm-1": 233, "symmetry": "Au", "relative_intensity": 3, "raman_active": false, "kinetic_energy": "O 90%"}, {"frequency_cm-1": 235, "symmetry": "Ag", "relative_intensity": null, "raman_active": true, "kinetic_energy": "O 91%"}, {"frequency_cm-1": 243, "symmetry": "Ag", "relative_intensity": null, "raman_active": true, "kinetic_energy": "O 86%"}, {"frequency_cm-1": 246, "symmetry": "Au", "relative_intensity": 11, "raman_active": false, "kinetic_energy": "O 72%", "motion": "shifts C₂O₄ groups"}, {"frequency_cm-1": 249, "symmetry": "Ag", "relative_intensity": null, "raman_active": true, "kinetic_energy": "O 92%"}, {"frequency_cm-1": 252, "symmetry": "Ag", "relative_intensity": null, "raman_active": true, "kinetic_energy": "O 94%", "motion": "turns C₂O₄ groups"}, {"frequency_cm-1": 267, "symmetry": "Au", "relative_intensity": 7, "raman_active": false, "kinetic_energy": "O 80%"}, {"frequency_cm-1": 285, "symmetry": "Ag", "relative_intensity": null, "raman_active": true, "kinetic_energy": "O 85%"}, {"frequency_cm-1": 331, "symmetry": "Ag", "relative_intensity": null, "raman_active": true, "kinetic_energy": "O 94%", "motion": "shifts OH groups"}, {"frequency_cm-1": 353, "symmetry": "Au", "relative_intensity": 4, "raman_active": false, "kinetic_energy": "O 88%", "motion": "shifts OH groups"}, {"frequency_cm-1": 364, "symmetry": "Au", "relative_intensity": 4, "raman_active": false, "kinetic_energy": "O 91%", "motion": "bends C₂O₄ groups"}, {"frequency_cm-1": 403, "symmetry": "Ag", "relative_intensity": null, "raman_active": true, "kinetic_energy": "O 88%"}, {"frequency_cm-1": 415, "symmetry": "Au", "relative_intensity": 2, "raman_active": false, "kinetic_energy": "O 90%", "motion": "shifts OH groups"}, {"frequency_cm-1": 436, "symmetry": "Au", "relative_intensity": 0, "raman_active": false, "kinetic_energy": "O 88%", "motion": "shifts H₂O groups"}, {"frequency_cm-1": 442, "symmetry": "Ag", "relative_intensity": null, "raman_active": true, "kinetic_energy": "O 89%"}, {"frequency_cm-1": 494, "symmetry": "Au", "relative_intensity": 6, "raman_active": false, "kinetic_energy": "C 68%, O 31%", "motion": "bends C₂O₄ groups"}, {"frequency_cm-1": 508, "symmetry": "Ag", "relative_intensity": null, "raman_active": true, "kinetic_energy": "O 92%", "motion": "bends C₂O₄ groups"}, {"frequency_cm-1": 599, "symmetry": "Ag", "relative_intensity": null, "raman_active": true, "kinetic_energy": "O 78%, C 16%", "motion": "bends C₂O₄ groups"}, {"frequency_cm-1": 607, "symmetry": "Au", "relative_intensity": 6, "raman_active": false, "kinetic_energy": "H 91%", "motion": "turns H₂O groups"}, {"frequency_cm-1": 632, "symmetry": "Ag", "relative_intensity": null, "raman_active": true, "kinetic_energy": "H 87%", "motion": "turns H₂O groups"}, {"frequency_cm-1": 667, "symmetry": "Au", "relative_intensity": 8, "raman_active": false, "kinetic_energy": "H 87%", "motion": "turns OH groups"}, {"frequency_cm-1": 704, "symmetry": "Ag", "relative_intensity": null, "raman_active": true, "kinetic_energy": "H 89%", "motion": "turns OH groups"}, {"frequency_cm-1": 781, "symmetry": "Au", "relative_intensity": 4, "raman_active": false, "kinetic_energy": "H 76%, O 19%", "motion": "turns H₂O groups"}, {"frequency_cm-1": 792, "symmetry": "Au", "relative_intensity": 8, "raman_active": false, "kinetic_energy": "O 52%, H 30%, C 18%", "motion": "bends C₂O₄ groups"}, {"frequency_cm-1": 798, "symmetry": "Ag", "relative_intensity": null, "raman_active": true, "kinetic_energy": "H 87%", "motion": "turns H₂O groups"}, {"frequency_cm-1": 825, "symmetry": "Au", "relative_intensity": 4, "raman_active": false, "kinetic_energy": "O 55%, H 41%"}, {"frequency_cm-1": 828, "symmetry": "Ag", "relative_intensity": null, "raman_active": true, "kinetic_energy": "C 45%, O 30%, H 25%"}, {"frequency_cm-1": 845, "symmetry": "Ag", "relative_intensity": null, "raman_active": true, "kinetic_energy": "O 59%, C 33%"}, {"frequency_cm-1": 856, "symmetry": "Au", "relative_intensity": 2, "raman_active": false, "kinetic_energy": "O 60%, H 39%", "motion": "stretches U–O"}, {"frequency_cm-1": 861, "symmetry": "Ag", "relative_intensity": null, "raman_active": true, "kinetic_energy": "H 64%, O 27%"}, {"frequency_cm-1": 880, "symmetry": "Ag", "relative_intensity": null, "raman_active": true, "kinetic_energy": "H 87%", "motion": "turns OH groups"}, {"frequency_cm-1": 884, "symmetry": "Au", "relative_intensity": 9, "raman_active": false, "kinetic_energy": "H 90%", "motion": "turns OH groups"}, {"frequency_cm-1": 915, "symmetry": "Au", "relative_intensity": 27, "raman_active": false, "kinetic_energy": "O 78%", "motion": "stretches U–O"}, {"frequency_cm-1": 933, "symmetry": "Ag", "relative_intensity": null, "raman_active": true, "kinetic_energy": "O 71%, C 21%", "motion": "stretches C–C"}, {"frequency_cm-1": 935, "symmetry": "Ag", "relative_intensity": null, "raman_active": true, "kinetic_energy": "O 77%", "motion": "stretches U–O"}, {"frequency_cm-1": 1344, "symmetry": "Au", "relative_intensity": 6, "raman_active": false, "kinetic_energy": "O 55%, C 45%", "motion": "stretches C–O symmetrically"}, {"frequency_cm-1": 1480, "symmetry": "Ag", "relative_intensity": null, "raman_active": true, "kinetic_energy": "C 69%, O 31%", "motion": "stretches C–O symmetrically"}, {"frequency_cm-1": 1615, "symmetry": "Ag", "relative_intensity": null, "raman_active": true, "kinetic_energy": "H 53%, C 33%", "motion": "bends H₂O groups"}, {"frequency_cm-1": 1615, "symmetry": "Au", "relative_intensity": 5, "raman_active": false, "kinetic_energy": "H 88%", "motion": "bends H₂O groups"}, {"frequency_cm-1": 1629, "symmetry": "Ag", "relative_intensity": null, "raman_active": true, "kinetic_energy": "C 42%, H 41%, O 17%", "motion": "stretches C–O antisymmetrically"}, {"frequency_cm-1": 1645, "symmetry": "Au", "relative_intensity": 67, "raman_active": false, "kinetic_energy": "C 65%, O 29%", "motion": "stretches C–O antisymmetrically"}, {"frequency_cm-1": 3101, "symmetry": "Ag", "relative_intensity": null, "raman_active": true, "kinetic_energy": "H 94%", "motion": "stretches O–H"}, {"frequency_cm-1": 3107, "symmetry": "Au", "relative_intensity": 100, "raman_active": false, "kinetic_energy": "H 94%", "motion": "stretches O–H"}, {"frequency_cm-1": 3378, "symmetry": "Ag", "relative_intensity": null, "raman_active": true, "kinetic_energy": "H 93%", "motion": "stretches O–H"}, {"frequency_cm-1": 3379, "symmetry": "Au", "relative_intensity": 78, "raman_active": false, "kinetic_energy": "H 94%", "motion": "stretches O–H"}, {"frequency_cm-1": 3535, "symmetry": "Au", "relative_intensity": 36, "raman_active": false, "kinetic_energy": "H 94%", "motion": "stretches O–H"}, {"frequency_cm-1": 3537, "symmetry": "Ag", "relative_intensity": null, "raman_active": true, "kinetic_energy": "H 94%", "motion": "stretches O–H"}]}, "structure": {"cell": {"a": 5.465, "b": 6.027, "c": 7.703, "alpha": 85.43, "beta": 90.59, "gamma": 83.55}, "sites": [["U", "2i", 0.1363, 0.1539, 0.297], ["H", "2i", 0.0304, 0.647, 0.3149], ["H", "2i", 0.1453, 0.3984, 0.8478], ["H", "2i", 0.2955, 0.7498, 0.4993], ["C", "2i", 0.476, 0.1156, 0.9511], ["O", "2i", 0.0221, 0.467, 0.7601], ["O", "2i", 0.1151, 0.9165, 0.8276], ["O", "2i", 0.1251, 0.8038, 0.4651], ["O", "2i", 0.3282, 0.2576, 0.0205], ["O", "2i", 0.3797, 0.2402, 0.4232], ["O", "2i", 0.4165, 0.854, 0.189]], "relaxed_in": "r²SCAN+rVV10", "starting_structure": "a measured one from the Crystallography Open Database"}, "ground_state": {"method": "r²SCAN+rVV10", "program": "dft", "energy_above_hull_meV_per_atom": 43, "magnetic_order": "none"}, "notes_on_the_results": {"notes": ["The Born charges, as means over directions and each element's atoms, are 5.06 for U, 0.67 for H, 1.92 for C and −1.50 for O. A line's dipole needn't follow from the mean Born charges, since their principal values run from 0.12 to 1.70 for H, from 0.85 to 3.92 for C and from −3.25 to −0.53 for O."]}, "run_times": {"this_property": ["r²SCAN+rVV10 finite-difference Γ-point phonons with their ground state (22 atoms, 60 k-points): 13 min on 16 vCPUs (AMD EPYC).", "r²SCAN DFPT permittivity and Born charges with their ground state (22 atoms, 60 k-points, 96-point k-mesh for the field's response in a reduced basis, 192-point k-mesh for the sum of the electric susceptibility): 5.3 min on 16 vCPUs (Intel Xeon).", "Together these used 4.9 vCPU-hours."]}}